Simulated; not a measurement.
{"formula": "TiTaN2", "space_group": "P4/mmm", "property": "relaxed structure and formation energy", "method": {"name": "r²SCAN", "program": "dft", "known_error": "On compounds other than oxides and halides in our tests, it missed measured formation enthalpies by 0.06 eV per atom and volumes by 1.6% on average. Its competing phases and elements may have used one too. Put on one zero, their energies agreed within 0.13 meV per atom in nine of ten, but about one magnetic run in fifty ended in another state."}, "notes": ["A learned potential took the relaxation's first steps, and DFT finished it. No distortion of lower symmetry was looked for, except any that an order of spins or orbitals brings, so the crystal may be unstable against one.", "The values with spin–orbit coupling rest on a further run, with no atom moved. All the others leave it out.", "The hull is built from a list of measured and predicted phases of these elements, in the same method. Most of those were relaxed by a learned potential and then loosely by DFT, which in a few left the potential's cell as it was.", "In our tests the cohesive energies of 22 transition metals missed by 0.4 eV per atom on average, and a compound carries its elements' errors in proportion.", "The states at the Fermi level are averaged over about 0.1 eV.", "A label such as N1 counts that element's sites, in the structure's order.", "The formation energy is relative to ω-Ti (lower in r²SCAN than its usual form), bcc Ta and N₂ molecules.", "Our list of phases has no other structure of this formula, so none was compared.", "The relaxed crystal is itself among the listed phases, one from the Materials Project."], "values": {"formation_energy_eV_per_atom": -1.497, "energy_above_hull_meV_per_atom": 154, "cohesive_energy_eV_per_atom": 7.05, "band_gap_eV": 0.0, "states_at_fermi_level_per_eV_per_atom": 0.42, "unenhanced_sommerfeld_coefficient_mJ_per_K2_per_mol_of_atoms": 0.99, "density_g_per_cm3": 10.56, "volume_Å3_per_atom": 10.09, "magnetic_order": "none", "formation_energy_with_spin_orbit_eV_per_atom": -1.491, "band_gap_with_spin_orbit_eV": 0.0, "states_at_fermi_level_with_spin_orbit_per_eV_per_atom": 0.42, "dimensions_of_bonding": 3, "is_polar": false, "nearest_neighbours_Å": {"Ta–N": 2.15, "Ti–N": 2.15}, "neighbours": {"Ti": "6 N (2 at 2.15 and 4 at 2.16 Å), 8 Ta at 3.05 Å and 4 Ti at 3.06 Å [TiN₆ octahedron]", "Ta": "6 N (2 at 2.15 and 4 at 2.16 Å), 8 Ti at 3.05 Å and 4 Ta at 3.06 Å [TaN₆ octahedron]", "N1": "2 Ti at 2.15 Å and 4 Ta at 2.16 Å", "N2": "2 Ta at 2.15 Å and 4 Ti at 2.16 Å"}, "lowest_mixture_of_other_formulas": [{"formula": "TaN", "space_group": "P-62m", "share_of_atoms": 0.5, "formation_energy_eV_per_atom": -1.359, "structure_is_from": "the Materials Project"}, {"formula": "TiN", "space_group": "Fm-3m", "share_of_atoms": 0.5, "formation_energy_eV_per_atom": -1.943, "structure_is_from": "the Materials Project"}], "energy_above_that_mixture_meV_per_atom": 154}, "structure": {"cell": {"a": 3.061, "c": 4.31}, "sites": [["Ti", "1a", 0, 0, 0], ["Ta", "1d", 0.5, 0.5, 0.5], ["N", "1b", 0, 0, 0.5], ["N", "1c", 0.5, 0.5, 0]], "relaxed_in": "r²SCAN", "before_relaxation": {"source": "an ordered model of a disordered alloy, made by putting other elements into a structure from the Materials Project or the Crystallography Open Database and relaxing it with the learned potential PET-OMat", "space_group": "P4/mmm", "cell": {"a": 3.078, "c": 4.333}, "sites": [["Ti", "1a", 0, 0, 0], ["Ta", "1d", 0.5, 0.5, 0.5], ["N", "1b", 0, 0, 0.5], ["N", "1c", 0.5, 0.5, 0]]}}, "notes_on_the_results": {"notes": ["No lower state came from starting with parallel or opposed spins."]}, "run_times": {"relaxation_and_ground_state": ["The learned potential PET-MAD, first guess at the structure, which DFT may not use (4 atoms): 9 s on 4 vCPUs (AMD EPYC).", "r²SCAN single point, 10 runs: from 3 s (4 atoms, 768 k-points, light settings) to 12 s (8 atoms, 384 k-points, spin-polarised, light settings) on 4 vCPUs, summing to 71 s.", "r²SCAN relaxation, 2 runs (4 atoms): 9 s (864 k-points, 4 steps) and 26 s (4,950 k-points, 5 steps) on 4 vCPUs (Intel Xeon).", "r²SCAN single point with band energies (4 atoms, 1,134 k-points, bands at 442 k-points): 6 s on 16 vCPUs (AMD EPYC).", "r²SCAN single point with density of states (4 atoms, 4,000 k-points): 6 s on 16 vCPUs (Intel Xeon).", "r²SCAN+SOC single point with density of states (4 atoms, 4,000 k-points): 16 s on 4 vCPUs (AMD EPYC).", "Together these used 12 vCPU-minutes."]}}